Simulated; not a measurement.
{"formula": "C14H10CuN6O4", "space_group": "Cc", "property": "orbital make-up of the electronic states", "method": {"name": "r²SCAN+rVV10, with Löwdin's projections of the states", "program": "our DFT code", "known_error": "In our tests on 61 crystals, our DFT code and VASP agreed within 0.05 eV on a centre and 1 point on a share nine times in ten, but another choice of orbitals often changes a share by 10 to 60% of itself, and typically moves a centre by 0.1 eV, or by 0.3 for an early metal's d and 0.7 for a metal's p."}, "notes": ["Our DFT code projects the states on free atoms' orbitals, made orthogonal by Löwdin's method, and our own script averages over energy, so counts and shares are approximate.", "A shell's centre is the mean energy of the middle 80% of its filled states, over all its element's atoms, and its marks are the means around their 10% and 90% points. Its count includes its share of the bonds, so a formally empty shell has one too.", "Energies are from the valence-band top, and states are counted down to −12 eV. A shell may have gaps between its marks, so its centre is a mean and needn't be a level. Weight in a distant band can pull a mark far out, and the centre too.", "The shares of the highest filled and the lowest empty state are means over any states that are degenerate with them. Those within 0.3 eV can differ, since a flatter band nearby can outweigh that state.", "The rest of the states lies in shells that aren't named, such as most elements' outer s, or in no orbital, as between the atoms. Most metals' empty p shells aren't projected on, so their neighbours' counts and shares take in part of that weight.", "The remaining notes are on the crystal's structure and ground state.", "r²SCAN binds monovalent Cu in oxides too weakly against divalent Cu and the metal, by about 0.1 eV for each Cu atom in our test against measurement. So it makes Cu₂O unstable against CuO and Cu, though the real one is stable.", "Without a U, the gap in r²SCAN+rVV10 of a compound with moments on an open d shell can be several times too narrow.", "r²SCAN+rVV10 can choose the wrong magnetic order, or give one to a crystal that really has none."], "caution": "Some of these results are doubtful; see the notes after them.", "structure": {"cell": {"a": 14.122, "b": 12.109, "c": 9.25, "beta": 108.4}, "sites": [["Cu", "4a", 0, 0.1281, 0.0005], ["C", "4a", 0.0075, 0.3915, 0.2034], ["C", "4a", 0.0408, 0.039, 0.3153], ["C", "4a", 0.0783, 0.2495, 0.6878], ["C", "4a", 0.1207, 0.3016, 0.591], ["C", "4a", 0.1271, 0.2621, 0.844], ["C", "4a", 0.2081, 0.3661, 0.6452], ["C", "4a", 0.2152, 0.3247, 0.8972], ["C", "4a", 0.2572, 0.3791, 0.799], ["C", "4a", 0.32, 0.0075, 0.1062], ["C", "4a", 0.3326, 0.0954, 0.5463], ["C", "4a", 0.4031, 0.05, 0.2147], ["C", "4a", 0.4239, 0.1524, 0.5932], ["C", "4a", 0.4462, 0.4857, 0.2026], ["C", "4a", 0.4949, 0.0073, 0.7631], ["O", "4a", 0.0715, 0.0015, 0.4491], ["O", "4a", 0.0803, 0.1159, 0.2648], ["O", "4a", 0.4061, 0.4091, 0.2532], ["O", "4a", 0.4153, 0.4784, 0.5683], ["N", "4a", 0.1059, 0.2251, 0.9705], ["N", "4a", 0.1747, 0.2592, 0.0933], ["N", "4a", 0.2403, 0.3188, 0.0516], ["N", "4a", 0.2712, 0.1621, 0.439], ["N", "4a", 0.3181, 0.2529, 0.4193], ["N", "4a", 0.4099, 0.2485, 0.5111], ["H", "4a", 0.01, 0.2027, 0.645], ["H", "4a", 0.0573, 0.4701, 0.8497], ["H", "4a", 0.0781, 0.3481, 0.2378], ["H", "4a", 0.0852, 0.2933, 0.4694], ["H", "4a", 0.197, 0.1494, 0.3727], ["H", "4a", 0.238, 0.4057, 0.5638], ["H", "4a", 0.2489, 0.05, 0.0702], ["H", "4a", 0.3016, 0.3533, 0.1345], ["H", "4a", 0.3228, 0.4302, 0.8429], ["H", "4a", 0.3983, 0.1302, 0.2637]], "relaxed_in": "r²SCAN+rVV10", "starting_structure": "a measured one from the Crystallography Open Database"}, "values": {"filled_shells": {"Cu 3d": {"electrons_per_atom": 9.2, "centre_eV": -2.39, "lower_mark_eV": -4.9, "upper_mark_eV": -0.8}, "C 2p": {"electrons_per_atom": 2.6, "centre_eV": -5.47, "lower_mark_eV": -10.0, "upper_mark_eV": -1.5}, "O 2p": {"electrons_per_atom": 4.7, "centre_eV": -4.5, "lower_mark_eV": -8.3, "upper_mark_eV": -1.7}, "N 2p": {"electrons_per_atom": 3.2, "centre_eV": -5.86, "lower_mark_eV": -11.0, "upper_mark_eV": -2.0}, "H 1s": {"electrons_per_atom": 0.6, "centre_eV": -6.64, "lower_mark_eV": -10.5, "upper_mark_eV": -4.0}}, "shares_within_0.3_eV_of_the_valence_band_top_percent": {"Cu 3d": 59, "O 2p": 32, "N 2p": 3, "C 2p": 1, "the rest": 5}, "shares_within_0.3_eV_of_the_conduction_band_bottom_percent": {"Cu 3d": 63, "O 2p": 15, "N 2p": 11, "C 2p": 1, "the rest": 9}, "shares_of_the_highest_filled_state_percent": {"Cu 3d": 55, "O 2p": 37, "N 2p": 3, "the rest": 4}, "shares_of_the_lowest_empty_state_percent": {"Cu 3d": 65, "N 2p": 11, "O 2p": 11, "C 2p": 2, "the rest": 10}, "other_spins_edge_below_the_valence_band_top_eV": 0.48, "other_spins_edge_above_the_conduction_band_bottom_eV": 1.29, "top_and_bottom_have_opposite_spins": false}, "ground_state": {"method": "r²SCAN+rVV10", "program": "our DFT code", "energy_above_hull_meV_per_atom": 262, "magnetic_order": "ferromagnetic", "kind_of_order_is_decided_in_this_method": false}, "notes_on_the_results": {"notes": ["What a shell has below the lowest energy that is counted, as in the 2s bands of N, O and F, is left out, so its count can be short. That limit may run through a band here, so the marks and centres of C 2p, N 2p and H 1s may depend on it.", "The remaining notes are on the crystal's structure and ground state.", "The magnetic order is undecided, since the lowest states are too close to rank with confidence."]}, "run_times": {"this_property": ["Our DFT code, r²SCAN+rVV10 single point with density of states (70 atoms, 3×3×3 k-mesh, 7×7×7 k-mesh for the density of states, spin-polarised): 18 min on 16 vCPUs (AMD EPYC)."]}}